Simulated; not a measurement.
{"formula": "La2MgNi4As3", "space_group": "P-4m2", "property": "electric field gradients and quadrupole couplings", "method": {"name": "r²SCAN", "program": "our DFT code", "known_error": "In our tests on 74 crystals, 83 quadrupole couplings of various elements lay typically 10% from the measured ones, and within 25% four times in five, though small ones can be far off."}, "notes": ["The gradients are for atoms at rest. Vzz is the tensor's principal value of largest size. A coupling is the size of eQVzz/h, for the isotope's tabulated quadrupole moment Q (Stone, IAEA, INDC(NDS)-0833, 2021). A site's number counts its element's sites in the structure's order."], "caution": "Some of these results are doubtful; see the notes after them.", "structure": {"cell": {"a": 4.149, "c": 9.993}, "sites": [["La", "2g", 0, 0.5, 0.2638], ["Mg", "1a", 0, 0, 0], ["Ni", "1c", 0.5, 0.5, 0.5], ["Ni", "1d", 0, 0, 0.5], ["Ni", "2g", 0, 0.5, 0.8623], ["As", "1b", 0.5, 0.5, 0], ["As", "2g", 0, 0.5, 0.6256]], "relaxed_in": "r²SCAN", "starting_structure": "a calculated one from the Alexandria database"}, "values": {"sites": {"La": {"Vzz_1e21_V_per_m2": 6.6, "asymmetry": 0.74, "isotope": "139La", "quadrupole_coupling_size_MHz": 32.9, "highest_NQR_line_MHz": 6.64}, "Mg": {"Vzz_1e21_V_per_m2": -0.48, "asymmetry": 0.0, "isotope": "25Mg", "quadrupole_coupling_size_MHz": 2.3, "highest_NQR_line_MHz": 0.69}, "Ni1": {"Vzz_1e21_V_per_m2": 2.46, "asymmetry": 0.0, "isotope": "61Ni", "quadrupole_coupling_size_MHz": 9.64, "highest_NQR_line_MHz": 4.82}, "Ni2": {"Vzz_1e21_V_per_m2": 0.33, "asymmetry": 0.0, "isotope": "61Ni", "quadrupole_coupling_size_MHz": 1.29, "highest_NQR_line_MHz": 0.645}, "Ni3": {"Vzz_1e21_V_per_m2": 4.41, "asymmetry": 0.03, "isotope": "61Ni", "quadrupole_coupling_size_MHz": 17.3, "highest_NQR_line_MHz": 8.64}, "As1": {"Vzz_1e21_V_per_m2": -4.36, "asymmetry": 0.0, "Vzz_axis": "along c", "isotope": "75As", "quadrupole_coupling_size_MHz": 32.8, "highest_NQR_line_MHz": 16.4}, "As2": {"Vzz_1e21_V_per_m2": 2.71, "asymmetry": 0.95, "Vzz_axis": "along c (towards a neighbouring Ni)", "isotope": "75As", "quadrupole_coupling_size_MHz": 20.3, "highest_NQR_line_MHz": 11.6}}}, "ground_state": {"method": "r²SCAN", "program": "our DFT code", "energy_above_hull_meV_per_atom": 91, "magnetic_order": "none"}, "notes_on_the_results": {"notes": ["By Löwdin's projections, As1's p orbital along the axis of Vzz holds 1.35 electrons, and the two across it 1.39 each on average; As2's p orbital along the axis of Vzz holds 1.28 electrons, and the two across it 1.30 each on average. These counts move charge from anions to cations, so they compare only between sites with like neighbours, and to about 0.03 electron. In our tests an imbalance of under 0.2 electron followed the gradient poorly.", "The gradient at Ni1, Ni2 and Ni3 is less sure than the known error says. In our repeats of gradients over 0.3 × 10²¹ V/m² that passed our other checks, our DFT code's and VASP's sizes differed by over a quarter at 17 of 48 sites of Ni and 12 of 44 of Ir, against 4% of all others.", "At La, Mg, Ni1, Ni2 and Ni3, a coarser mesh of k-points may change the gradient by up to a quarter, or by 0.04 × 10²¹ V/m² where it is small.", "Where the asymmetry is near 1, Vzz's sign and axis say little."]}, "run_times": {"this_property": ["Our DFT code, r²SCAN single point with electric field gradients, 2 runs (10 atoms): 24 s (1,152 k-points) and 38 s (2,352 k-points) on 16 vCPUs (AMD EPYC).", "Our DFT code, r²SCAN single point (10 atoms, 576 k-points): 61 s on 4 vCPUs (AMD EPYC).", "Together these used 21 vCPU-minutes."]}}